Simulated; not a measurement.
{"formula": "Rb2TiBr5Cl", "space_group": "I4mm", "property": "relaxed structure and formation energy", "method": {"name": "r²SCAN+rVV10", "program": "dft"}, "notes": ["A learned potential took the relaxation's first steps, and DFT finished it. No distortion of lower symmetry was looked for, except any that an order of spins or orbitals brings, so the crystal may be unstable against one.", "The hull is built from a list of measured and predicted phases of these elements, in the same method. Most of those were relaxed by a learned potential and then loosely by DFT, which in a few left the potential's cell as it was.", "In our tests the cohesive energies of 22 transition metals missed by 0.4 eV per atom on average, and a compound carries its elements' errors in proportion.", "A label such as Br1 counts that element's sites, in the structure's order.", "The formation energy is relative to bcc Rb, ω-Ti (lower in r²SCAN+rVV10 than its usual form), solid Br₂ and Cl₂ molecules.", "Our list of phases has no other structure of this formula, so none was compared.", "The gap of a halide in r²SCAN+rVV10 is typically 25 to 35% too narrow, by our tests."], "structure": {"cell": {"a": 7.327, "c": 10.229}, "sites": [["Rb", "4b", 0, 0.5, 0], ["Ti", "2a", 0, 0, 0.2468], ["Br", "2a", 0, 0, 0.4924], ["Br", "8c", 0.2428, 0.2428, 0.25], ["Cl", "2a", 0, 0, 0.0191]], "relaxed_in": "r²SCAN+rVV10", "before_relaxation": {"source": "a calculated one from the Alexandria database", "space_group": "I4mm", "cell": {"a": 7.58, "c": 10.661}, "sites": [["Rb", "4b", 0, 0.5, 0], ["Ti", "2a", 0, 0, 0.2475], ["Br", "2a", 0, 0, 0.4853], ["Br", "8c", 0.2368, 0.2368, 0.2498], ["Cl", "2a", 0, 0, 0.028]]}}, "values": {"formation_energy_eV_per_atom": -1.788, "energy_above_hull_meV_per_atom": 2, "cohesive_energy_eV_per_atom": 3.49, "band_gap_eV": 1.67, "gap_is_direct": false, "least_direct_gap_eV": 1.7, "density_g_per_cm3": 3.95, "volume_Å3_per_atom": 30.51, "magnetic_order": "none", "dimensions_of_bonding": 3, "is_polar": true, "nearest_neighbours_Å": {"Ti–Cl": 2.33, "Ti–Br": 2.51, "Rb–Br": 3.64}, "neighbours": {"Rb": "10 Br (8 at 3.64 and 2 at 3.66 Å) and 2 Cl at 3.67 Å [RbBr₁₀Cl₂ cuboctahedron]", "Ti": "1 Cl at 2.33 Å and 5 Br (1 at 2.51 and 4 at 2.52 Å) [TiClBr₅ octahedron]", "Br1": "1 Ti at 2.51 Å and 4 Rb at 3.66 Å", "Br2": "1 Ti at 2.52 Å and 4 Rb at 3.64 Å", "Cl": "1 Ti at 2.33 Å and 4 Rb at 3.67 Å"}, "lowest_mixture_of_other_formulas": [{"formula": "Rb2TiBr6", "space_group": "Fm-3m", "share_of_atoms": 0.833, "formation_energy_eV_per_atom": -1.71, "structure_is_by_analogy": true}, {"formula": "Rb2TiCl6", "space_group": "Fm-3m", "share_of_atoms": 0.167, "formation_energy_eV_per_atom": -2.192, "structure_is_from": "the Materials Project"}], "energy_above_that_mixture_meV_per_atom": 2}, "notes_on_the_results": {"notes": ["No moments survive from a start with parallel spins.", "The band gap is indirect, from Γ to the zone-boundary point k = (0, 0, 1). The least direct gap lies at the zone-boundary point k = (0, 0, 1). Here k is in the reciprocal axes of the conventional cell."], "on_the_method": {"known_error": "On compounds with a large volume per atom in our tests, it missed measured formation enthalpies by 0.06 eV per atom and volumes by 1.7% on average. Its competing phases and elements may have used any of our builds. Put on one zero, their energies agreed within 0.13 meV per atom in nine of ten, but about one magnetic run in fifty ended in another state."}}, "run_times": {"relaxation_and_ground_state": ["The learned potential PET-MAD, first guess at the structure, which DFT may not use (9 atoms): 16 s on 4 vCPUs (AMD EPYC).", "r²SCAN+rVV10 single point, 2 runs (9 atoms): 14 s (5×5×5 k-mesh) and 20 s (3×3×3 k-mesh, spin-polarised) on 4 vCPUs (Intel Xeon).", "r²SCAN+rVV10 relaxation (9 atoms, 3×3×3 k-mesh, 6 steps): 25 s on 4 vCPUs (Intel Xeon).", "r²SCAN+rVV10 single point with band energies, 2 runs (9 atoms, 75 k-points): 20 s (bands at 13 k-points) and 21 s (bands at 38 k-points) on 4 vCPUs (Intel Xeon).", "Together these used 7.7 vCPU-minutes."]}}